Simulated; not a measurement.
{"formula": "Sr6MgSi2", "space_group": "Immm", "property": "magnetic ground state among collinear orders", "method": {"name": "r²SCAN", "program": "dft", "known_error": "On metals with no moment on V to Ni or in an f shell in our tests, it told rightly whether a magnet has a net moment or is an antiferromagnet in 4 of 7, gave moments to 7 of 18 that have no magnetic order, and made weak magnets' moments several times too large. Its competing phases and elements may have used any of our builds. Put on one zero, their energies agreed within 0.13 meV per atom in nine of ten, but about one magnetic run in fifty ended in another state."}, "notes": ["The moments are spins alone, and a site's is that within a sphere whose radius is about 0.4 of its atom's shortest bond.", "A label such as Sr1 counts that element's sites, in the structure's order.", "The polarisation is averaged over about 0.1 eV."], "caution": "Some of these results are doubtful; see the notes after them.", "structure": {"cell": {"a": 10.73, "b": 10.97, "c": 11.589}, "sites": [["Sr", "8l", 0, 0.3136, 0.3229], ["Sr", "8m", 0.2069, 0, 0.236], ["Sr", "8n", 0.1808, 0.2868, 0], ["Mg", "2a", 0, 0, 0], ["Mg", "2c", 0.5, 0.5, 0], ["Si", "4e", 0.3699, 0, 0], ["Si", "4j", 0.5, 0, 0.3932]], "relaxed_in": "r²SCAN", "starting_structure": "a calculated one from the Alexandria database"}, "values": {"magnetic_order": "ferrimagnetic", "kind_of_order_is_decided_in_this_method": true, "net_moment_μB_per_formula_unit": 0.31, "magnetisation_T": 0.01, "site_moments_μB": {"Sr1": [0.04, -0.04], "Sr2": [0.03, -0.04], "Sr3": [0.03, -0.03], "Mg1": -0.02, "Mg2": [0.13, -0.13]}, "spin_polarisation_at_fermi_level_percent": 1, "list_of_orders": [{"order": "parallel spins", "energy_meV_per_magnetic_atom": 0}, {"order": "the ground state's order (spins opposed in 1/4 of the Mg2–Mg2 pairs at 9.62 Å)", "energy_meV_per_magnetic_atom": 39}, {"order": "spins opposed in half of the Mg2–Mg2 pairs at 9.62 Å", "energy_meV_per_magnetic_atom": 117}, {"order": "spins opposed in all of the Mg2–Mg2 pairs at 9.62 Å", "energy_meV_per_magnetic_atom": 253}]}, "ground_state": {"method": "r²SCAN", "program": "dft", "energy_above_hull_meV_per_atom": 69}, "notes_on_the_results": {"notes": ["By their coarse meshes of k-points, the list's energies can be several meV off.", "Spins are opposed in 1/4 of the Mg2–Mg2 pairs at 9.61 Å and in none at 10.73 Å. DFT often gives a metal weak moments that the real one lacks, so this one's may not be real.", "This is the lowest state found from five collinear starts. The list's distances and energies, per magnetic atom, are from rougher runs with fewer k-points, on the structure relaxed from parallel spins. Most of the moment lies outside the spheres of the atoms that count as magnetic, so these energies aren't couplings between those atoms' spins. The best other state turns over less often than the simplest orders do, as with two layers up and two down, or unevenly, as with one spin in four. Against parallel spins, the lowest of the simplest lies at +152 meV per magnetic atom with the full k-points. The list leaves out the state without moments, which lies at +300. The atoms that count as magnetic here are half of the Mg.", "In its magnetic order, a distortion shifts atoms by up to 0.03 Å, which is averaged out in the structure that is given."]}}